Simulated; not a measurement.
{"formula": "La2CuFeO6", "space_group": "P2_1/c", "property": "magnetic ordering temperature, exchange couplings and magnons", "method": {"name": "r²SCAN linear response, with a classical Monte Carlo", "program": "The DFT code and UppASD 6.0.2", "known_error": "On insulators it came within a fifth of the measured ordering temperature for 10 of 16 in our first test, but within a quarter for only 3 of 11 in a second, where it gave 0.5 to 5 times the measured one."}, "notes": ["The spins are turned slightly, with all the electrons free to relax, and the energy is mapped on E = −Σ J e·e over pairs of unit vectors, so a positive J favours parallel spins.", "In a ferrimagnet the Curie–Weiss temperature describes only the susceptibility far above the transition, and says little about the transition itself.", "The response is on a k-mesh of 108 points, with 212 empty bands and a smearing of 0.05 eV.", "The response leaves out the U with which the crystal was relaxed.", "The Curie–Weiss temperature is much rougher than an ordering temperature, and can have the wrong sign where couplings compete.", "A coupling's neighbours are the number of such pairs that an atom of its first site has, on average.", "For Cr, Mn, Fe and Ni, r²SCAN's couplings are about 1.1 to 1.7 times too strong (judging by Alaei et al., arXiv:2504.15764). Classical spins order too low, which partly hides that in the temperature.", "On Cu, r²SCAN's magnons are probably too high, as Sr₂CuO₂Cl₂'s are by over half.", "The remaining notes are on the crystal's structure and ground state.", "In our tests on ten oxides and oxychlorides of divalent Cu, the gap in r²SCAN with a U missed measured ones by 0.4 eV on average, and was from 1.0 too narrow to 0.4 too wide.", "r²SCAN+U can choose the wrong magnetic order, or give one to a crystal that really has none.", "Where Cu is beyond divalent, the gap and the moments can be false: r²SCAN with a U gave both to LaCuO₃, whose films are paramagnetic metals (Wang et al., arXiv:2504.07369, 2025)."], "caution": "Some of these results are doubtful; see the notes after them.", "values": {"curie_temperature_K": 740, "mean_field_temperature_K": 959, "curie_weiss_temperature_K": -432, "model_keeps_the_order": true, "magnon_bandwidth_meV": 471, "spin_wave_stiffness_meV_Å2": 1120, "exchange_stiffness_pJ_per_m": 11, "mean_spins_with_what_they_induce_μB": {"Cu": 1.28, "Fe": 4.27}, "chief_couplings": [{"pair": "Cu–Fe", "distance_Å": 3.9, "neighbours": 6, "spins": "opposed", "J_meV": -35.8}, {"pair": "Cu–Cu", "distance_Å": 5.51, "neighbours": 8, "spins": "parallel", "J_meV": 1.9}, {"pair": "Cu–Cu", "distance_Å": 5.51, "neighbours": 2, "spins": "parallel", "J_meV": 0.7}, {"pair": "Cu–Cu", "distance_Å": 7.79, "neighbours": 2, "spins": "parallel", "J_meV": 4.8}, {"pair": "Cu–Cu", "distance_Å": 7.8, "neighbours": 4, "spins": "parallel", "J_meV": 5.3}]}, "structure": {"cell": {"a": 5.531, "b": 5.507, "c": 9.55, "beta": 125.39}, "sites": [["La", "4e", 0.255, 0.0249, 0.7497], ["Cu", "2a", 0, 0, 0], ["Fe", "2d", 0.5, 0, 0.5], ["O", "4e", 0.1824, 0.0096, 0.2515], ["O", "4e", 0.2629, 0.7223, 0.0368], ["O", "4e", 0.3148, 0.2249, 0.0371]], "relaxed_in": "r²SCAN+U (U = 3 eV on Cu and 2.5 eV on Fe)", "starting_structure": "a guess, made by putting other elements into another crystal's structure, and relaxing or resizing it with learned potentials"}, "ground_state": {"method": "r²SCAN+U", "program": "dft", "energy_above_hull_meV_per_atom": 0, "magnetic_order": "ferrimagnetic"}, "notes_on_the_results": {"notes": ["In this calculation it is an insulator, with a gap of 0.28 eV. That is judged on a k-mesh, between whose points so narrow a gap may close.", "All of one atom's couplings add up to: Cu +270, Fe +224 meV. In such a sum each counts as positive where it favours this order. The model fades them out between 7 and 14 Å, and each sum is of the faded ones, though the chief couplings are given whole. In the model, parallel spins lie 219 meV per spin above this order, with the structure held.", "In the model this order is stable against every small turn, so no spiral, canting or other order lies lower.", "The magnons are from linear spin-wave theory without anisotropy. The highest magnons lie above this calculation's gap of about 0.28 eV, though the theory assumes that they lie far below the electrons' own excitations. So their bandwidth may be far too high.", "With the same couplings, quantum spins that all had one S would have mean-field and Curie–Weiss temperatures (S + 1)/S times as large as these classical ones. But the model's moments differ in size, and if the real spins do too, no such factor holds."]}, "run_times": {"this_property": ["r²SCAN single point (20 atoms, 72 k-points, spin-polarised, light settings): 11 s on 16 vCPUs (AMD EPYC).", "r²SCAN single point with exchange couplings (20 atoms, 108 k-points, spin-polarised): 6.8 min on 16 vCPUs (AMD EPYC).", "UppASD, classical Heisenberg Monte Carlo temperature scan with the model's ground state and spin waves (4 spins and 356 couplings per cell, supercells of some thousands of spins): 26 s on 16 vCPUs (Intel Xeon).", "Together these used 2.0 vCPU-hours."]}}